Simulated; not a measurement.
{"formula": "CaFe2O4", "space_group": "I4_1/amd", "property": "orbital make-up of the electronic states", "method": {"name": "r²SCAN+U (U = 2.5 eV on Fe), with Löwdin's projections of the states", "program": "our DFT code", "known_error": "In our tests on eleven compounds of Cr to Ni, VASP's U, which acts on other orbitals than our DFT code's, gave the d states 1 to 9 points more of the valence edge, in one made the lowest empty state another band's, and moved the d states' centre up by up to 0.4 eV and the anion's p down by up to 0.6 in the five where those were compared, while another choice of orbitals often changes a share by 10 to 60% of itself."}, "notes": ["Our DFT code projects the states on free atoms' orbitals, made orthogonal by Löwdin's method, and our own script averages over energy, so counts and shares are approximate.", "A shell's centre is the mean energy of the middle 80% of its filled states, over all its element's atoms, and its marks are the means around their 10% and 90% points. Its count includes its share of the bonds, so a formally empty shell has one too.", "What a shell has below the lowest energy that is counted, as in the 2s bands of N, O and F, is left out, so its count can be short.", "Energies are from the valence-band top, and states are counted down to −12 eV. A shell may have gaps between its marks, so its centre is a mean and needn't be a level. Weight in a distant band can pull a mark far out, and the centre too.", "The U lowers the filled states of the shell that it acts on and raises the empty ones, so these figures depend on its size.", "The shares of the highest filled and the lowest empty state are means over any states that are degenerate with them. Those within 0.3 eV can differ, since a flatter band nearby can outweigh that state.", "The rest of the states lies in shells that aren't named, such as most elements' outer s, or in no orbital, as between the atoms. Most metals' empty p shells aren't projected on, so their neighbours' counts and shares take in part of that weight.", "The empty d shell of Ca is projected on for the shares, and not for the counts.", "The d shell of Ca is wide enough to take in part of the neighbours' states, so its weight in the filled states can be too high.", "The remaining notes are on the crystal's structure and ground state.", "In our tests on oxides, the gap in r²SCAN with a U missed measured ones by 0.5 eV on average, and was about as often too wide as too narrow.", "r²SCAN+U can choose the wrong magnetic order, or give one to a crystal that really has none."], "caution": "The crystal's structure or ground state is in some doubt; see the notes after the results.", "structure": {"origin_choice": 2, "cell": {"a": 6.252, "c": 8.735}, "sites": [["Ca", "4a", 0, 0.75, 0.125], ["Fe", "8d", 0, 0, 0.5], ["O", "16h", 0, 0.0373, 0.2667]], "relaxed_in": "r²SCAN+U (U = 2.5 eV on Fe)", "starting_structure": "a calculated one from the Materials Project"}, "values": {"filled_shells": {"Fe 3d": {"electrons_per_atom": 5.6, "centre_eV": -5.73, "lower_mark_eV": -6.8, "upper_mark_eV": -1.9}, "O 2p": {"electrons_per_atom": 5.2, "centre_eV": -2.45, "lower_mark_eV": -4.9, "upper_mark_eV": -0.5}}, "shares_within_0.3_eV_of_the_valence_band_top_percent": {"O 2p": 78, "Fe 3d": 17, "Ca 3d": 2, "the rest": 3}, "shares_within_0.3_eV_of_the_conduction_band_bottom_percent": {"Fe 3d": 91, "O 2p": 7, "Ca 3d": 1, "the rest": 2}, "shares_of_the_highest_filled_state_percent": {"O 2p": 81, "Fe 3d": 15, "Ca 3d": 2, "the rest": 2}, "shares_of_the_lowest_empty_state_percent": {"Fe 3d": 92, "O 2p": 6, "the rest": 2}}, "ground_state": {"method": "r²SCAN+U", "program": "our DFT code", "energy_above_hull_meV_per_atom": 84, "magnetic_order": "antiferromagnetic"}, "notes_on_the_results": {"notes": ["The remaining notes are on the crystal's structure and ground state.", "The crystal's relaxation began in space group P-1 with 14 atoms in the primitive cell, and ended within 0.03 Å of the higher symmetry of space group I4_1/amd.", "The crystal lies 84 meV per atom above another structure of this formula, one from the Materials Project in space group Pnma."]}, "run_times": {"this_property": ["Our DFT code, r²SCAN+U single point with density of states, 2 runs (28 atoms, 48 k-points, 567-point k-mesh for the density of states, spin-polarised): 2.9 to 3.5 min each on 16 vCPUs (Intel Xeon).", "Of these, the runs added for the analysis of the shells (methods run: r²SCAN+U) used 55 vCPU-minutes.", "Of these, the runs added for the analysis of the band edges (methods run: r²SCAN+U) used 47 vCPU-minutes.", "A calculation may also rest on runs that weren't added for it."]}}